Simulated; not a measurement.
{"formula": "SnS2", "space_group": "P-3m1", "property": "band gap", "method": {"name": "HSE06, without phonons or spin–orbit coupling, but for the values that name the coupling", "program": "dft", "known_error": "In our tests on 150 semiconductors to which it gave 1 to 4 eV, HSE06 missed the measured gap by 0.3 eV on average, and was up to about 1 eV too narrow in ionic ones."}, "notes": ["HSE06's band edges were sought on its k-mesh, at points where the ground state's bands lie at or near their edges, and where its own levels pointed to a narrower gap. So a place that symmetry doesn't fix is usually taken from those bands, and is only rough.", "The change that spin–orbit coupling makes to the gap is from HSE06 made self-consistent with it.", "Coordinates of k are in the reciprocal axes of the conventional cell."], "values": {"band_gap_eV": 2.32, "gap_type": "indirect", "valence_top_at": "near k = (0.09, 0.09, 0)", "conduction_bottom_at": "near k = (0, 0.47, 0.31)", "least_direct_gap_eV": 2.74, "least_direct_gap_at": "near k = (0, 0.46, 0.24)", "band_gap_with_spin_orbit_eV": 2.32, "least_direct_gap_with_spin_orbit_eV": 2.74}, "measured": ["The measured band gap is 2.34 eV, an indirect gap, extrapolated to 0 K, by optical absorption, on a single crystal, taken here to be of the form with space group P-3m1 (Kudrynskyi et al., Advanced Functional Materials, 2020).", "A measured gap includes the effects of vibrations and of spin–orbit coupling, which usually narrow it, and an optical one is lower again by the exciton's binding. Where the gap is indirect, a value that isn't said to be direct or indirect may be the lowest direct gap.", "Measured: band gap 2.2 eV (298 K, direct).", "Measured: band gap 2.2 eV (n-type).", "Measured: band gap 2.28 eV (single crystal, XPS and inverse photoemission).", "Measured: smallest direct gap 2.88 eV (CdI2 type (C6), direct transition, optical absorption).", "Measured: smallest direct gap 2.88 eV (CdI2 type, single crystal, forbidden direct transitions, optical absorption)."], "structure": {"cell": {"a": 3.661, "c": 5.965}, "sites": [["Sn", "1a", 0, 0, 0], ["S", "2d", "1/3", "2/3", 0.2455]], "relaxed_in": "r²SCAN+rVV10", "starting_structure": "a calculated one from the Materials Project"}, "ground_state": {"method": "r²SCAN+rVV10", "program": "dft", "energy_above_hull_meV_per_atom": 0, "band_gap_eV": 1.73, "band_gap_with_spin_orbit_eV": 1.73, "magnetic_order": "none"}, "run_times": {"this_property": ["HSE06 single point with band energies, 2 runs (3 atoms): 10 s (75 k-points, bands at 4 k-points) and 23 s (196 k-points, bands at 3 k-points) on 16 vCPUs (AMD EPYC).", "HSE06+SOC single point with band energies (3 atoms, 75 k-points, bands at 4 k-points): 43 s on 16 vCPUs (AMD EPYC).", "Together these used 20 vCPU-minutes."]}}